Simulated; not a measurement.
{"formula": "Pt3Te4", "space_group": "R-3m", "property": "orbital make-up of the electronic states", "method": {"name": "r²SCAN+rVV10, with Löwdin's projections of the states", "program": "our DFT code", "known_error": "In our tests on 61 crystals, our DFT code and VASP agreed within 0.05 eV on a centre and 1 point on a share nine times in ten, but another choice of orbitals often changes a share by 10 to 60% of itself, and typically moves a centre by 0.1 eV, or by 0.3 for an early metal's d and 0.7 for a metal's p."}, "notes": ["Our DFT code projects the states on free atoms' orbitals, made orthogonal by Löwdin's method, and our own script averages over energy, so counts and shares are approximate.", "A shell's centre is the mean energy of the middle 80% of its filled states, over all its element's atoms, and its marks are the means around their 10% and 90% points. Its count includes its share of the bonds, so a formally empty shell has one too.", "Energies are from the Fermi level, and states are counted down to −12 eV, or −17 for Te 5s and Te 5p. A shell may have gaps between its marks, so its centre is a mean and needn't be a level. Weight in a distant band can pull a mark far out, and the centre too.", "Densities of states are of both spins, and are converged to about 5%, except beside narrow peaks and in dips. Those at the Fermi level are averaged over about 0.1 eV, so beside a steep edge they take in its tail.", "The rest of the states lies in shells that aren't named, such as most elements' outer s, or in no orbital, as between the atoms. Most metals' empty p shells aren't projected on, so their neighbours' counts and shares take in part of that weight.", "These states are calculated without spin–orbit coupling, which would split Pt 5d and Te 5p."], "values": {"filled_shells": {"Pt 5d": {"electrons_per_atom": 8.9, "centre_eV": -3.72, "lower_mark_eV": -5.7, "upper_mark_eV": -1.8}, "Te 5s": {"electrons_per_atom": 1.9, "centre_eV": -11.83, "lower_mark_eV": -13.1, "upper_mark_eV": -6.2}, "Te 5p": {"electrons_per_atom": 4.1, "centre_eV": -3.74, "lower_mark_eV": -6.4, "upper_mark_eV": -0.8}}, "states_at_the_fermi_level_per_eV_per_atom": 0.29, "mean_states_per_eV_per_atom_in_ranges_from_the_fermi_level": {"−1.5 to 0 eV": 0.49, "−0.3 to 0 eV": 0.33, "0 to 0.3 eV": 0.28, "0 to 1.5 eV": 0.45}, "shares_at_the_fermi_level_percent": {"Te 5p": 64, "Pt 5d": 25, "Te 5s": 3, "the rest": 8}, "states_at_the_fermi_level_per_eV_per_atom_of_its_element": {"Pt 5d": 0.17, "Te 5s": 0.014, "Te 5p": 0.32}}, "structure": {"cell": {"a": 3.996, "c": 35.966}, "sites": [["Pt", "3a", 0, 0, 0], ["Pt", "6c", 0, 0, 0.1464], ["Te", "6c", 0, 0, 0.2949], ["Te", "6c", 0, 0, 0.4459]], "relaxed_in": "r²SCAN+rVV10", "starting_structure": "a measured one from the Crystallography Open Database"}, "ground_state": {"method": "r²SCAN+rVV10", "program": "our DFT code", "energy_above_hull_meV_per_atom": 0, "magnetic_order": "none"}, "notes_on_the_results": {"notes": ["Within 1.5 eV of the Fermi level the density of states, per eV and atom and averaged over about 0.1 eV, is highest (0.74) at +1.10 eV. Within 1.5 eV of the Fermi level it is lowest (0.26) at +0.45 eV."]}, "run_times": {"this_property": ["Our DFT code, r²SCAN+rVV10 single point with density of states (7 atoms, 10×10×10 k-mesh, 19×19×19 k-mesh for the density of states): 25 s on 16 vCPUs (AMD EPYC)."]}}